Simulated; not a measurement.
{"formula": "Cs2NaPuCl6", "space_group": "Fm-3m", "property": "band gap", "method": {"name": "HSE06, without phonons or spin–orbit coupling", "program": "dft", "known_error": "We have no test on such magnets, and in our tests on four magnetic dioxides of actinides HSE06 missed the measured gap by 0.3 eV on average."}, "notes": ["The least direct gap is taken within one spin.", "HSE06 with spin–orbit coupling isn't set up here for magnets.", "Spin–orbit coupling, which is left out, splits a partly filled f shell, and may change this gap markedly.", "The remaining notes are on the crystal's structure and ground state.", "A partly filled 5f shell has several states in r²SCAN, and a calculation can end in one that is up to 0.1 eV per atom above the lowest, with another gap and another ranking of the magnetic orders.", "r²SCAN puts the filled 5f levels of plutonium too high and the empty ones too low, so the real gap may be much wider than r²SCAN's, as it was by 1.5 to 2 eV in our tests of three dioxides.", "r²SCAN+rVV10 can choose the wrong magnetic order, or give one to a crystal that really has none."], "caution": "The crystal's structure or ground state is in some doubt; see the notes after the results.", "values": {"band_gap_eV": 3.71, "gap_type": "indirect", "valence_top_at": "Γ", "conduction_bottom_at": "X", "least_direct_gap_eV": 3.76, "least_direct_gap_at": "X", "band_gap_with_spin_orbit_eV": null}, "structure": {"cell": {"a": 10.778}, "sites": [["Cs", "8c", 0.25, 0.25, 0.25], ["Na", "4a", 0, 0, 0], ["Pu", "4b", 0.5, 0.5, 0.5], ["Cl", "24e", 0.25, 0, 0]], "relaxed_in": "r²SCAN+rVV10", "starting_structure": "a calculated one from the Alexandria database"}, "ground_state": {"method": "r²SCAN+rVV10", "program": "dft", "energy_above_hull_meV_per_atom": null, "band_gap_eV": 1.15, "magnetic_order": "ferromagnetic", "kind_of_order_is_decided_in_this_method": false}, "notes_on_the_results": {"notes": ["Both edges belong to the majority spin.", "The ground state has less symmetry than the structure that is given, so an edge may lie at only some of the k-points that this structure makes equivalent.", "The remaining notes are on the crystal's structure and ground state.", "The ground state's moments on plutonium are the spins alone, without the orbital moments that spin–orbit coupling brings. The real moments on plutonium, and their order, may be quite different, or they may vanish.", "The magnetic order is undecided, since the lowest states are too close to rank with confidence. The spins lie 7.6 Å or more apart and hardly couple, so they would be paramagnetic at all but the lowest temperatures.", "An order of the f orbitals strains the crystal by up to 0.2%, which is averaged out in the structure that is given.", "The f electrons can settle in several states here, and a plain start needn't reach the lowest. So after a first relaxation and search of the magnetic orders, the DFT code searched for it, on coarse settings and with no symmetry imposed. The r²SCAN+rVV10 structure and order were then found again, starting from that search's orbitals, which may have less symmetry than the structure that is given. A lower state may still exist, as in a larger cell. The crystal isn't compared with competing phases, since their orbitals weren't searched in that way. The ground state wasn't run with spin–orbit coupling, since such a run can't be started from chosen orbitals here."]}, "run_times": {"this_property": ["HSE06 single point with band energies, 3 runs (10 atoms, 3×3×3 k-mesh, bands at 10 k-points, spin-polarised): 11 to 24 min each on 16 vCPUs (Intel Xeon), summing to 47 min.", "PBEsol+U single point (10 atoms, 2×2×2 k-mesh, spin-polarised): 10 s on 4 vCPUs (Intel Xeon).", "PBEsol+U single point (10 atoms, 2×2×2 k-mesh, spin-polarised): 4 s on 16 vCPUs (Intel Xeon).", "PBEsol+U search for the lowest filling of the orbitals (10 atoms, 2×2×2 k-mesh, spin-polarised, light settings): 92 s on 4 vCPUs (Intel Xeon).", "Together these used 13 vCPU-hours."]}}